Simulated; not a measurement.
{"formula": "YZrBi", "space_group": "P4/nmm", "property": "Bader charges", "method": {"name": "r²SCAN+rVV10, with Bader's analysis of the density", "program": "our DFT code", "known_error": "In our tests on over 100 crystals, our DFT code's and VASP's mean charges of an element differed by 0.01 e in the median, and by about 0.3 e at most, in perchlorates, where our DFT code's match a calculation with all the electrons."}, "notes": ["A Bader charge is not an oxidation state: in a salt it's usually smaller, and in an alloy it also counts how the atoms share the space.", "Our own script averages the atoms' charges, and gives any maximum of the density on a bond between two like atoms of a non-metal or metalloid to those atoms.", "Electrons between the atoms, as in an electride, count as an atom's unless the density has a maximum there.", "The values leave out spin–orbit coupling.", "The remaining notes are on the crystal's structure and ground state.", "r²SCAN+rVV10 can give a metal moments that are too large, or that the real one lacks, and can choose the wrong order."], "caution": "The crystal's structure or ground state is in some doubt; see the notes after the results.", "values": {"mean_charges_e": {"Y": 1.45, "Zr": 0.5, "Bi": -1.95}, "mean_basin_volumes_Å3": {"Y": 18.7, "Zr": 21.3, "Bi": 39.1}}, "structure": {"origin_choice": 2, "cell": {"a": 4.341, "c": 8.4}, "sites": [["Y", "2c", 0.25, 0.25, 0.353], ["Zr", "2a", 0.75, 0.25, 0], ["Bi", "2c", 0.25, 0.25, 0.7356]], "relaxed_in": "r²SCAN+rVV10", "starting_structure": "a calculated one from the Alexandria database"}, "ground_state": {"method": "r²SCAN+rVV10", "program": "our DFT code", "energy_above_hull_meV_per_atom": 39, "magnetic_order": "ferromagnetic", "kind_of_order_is_decided_in_this_method": false}, "notes_on_the_results": {"notes": ["The remaining notes are on the crystal's structure and ground state.", "The magnetic order is undecided, since a rougher run with opposed spins, which are slight within the atomic spheres, ended near or below parallel spins and wasn't followed up."]}, "run_times": {"this_property": ["Our DFT code, r²SCAN+rVV10 single point with Bader charges (6 atoms, 512 k-points, spin-polarised): 56 s on 4 vCPUs (AMD EPYC)."]}}